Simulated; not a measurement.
{"formula": "ZrS2", "space_group": "P-3m1", "property": "the optical frequencies, with the atoms that move in each", "method": {"name": "lattice dynamics at Γ, starting from the crystal as relaxed in OFR2", "program": "VASP 6.6.1", "run_in": "OFR2", "as_run": ["VASP calculated the vibrations at Γ from displacements in OFR2, for the relaxed crystal."], "in_general": "The harmonic frequencies at the zone centre of the primitive cell are calculated in the ground state's own method and magnetic order, for a metal or an insulator. They leave out the longitudinal shift, anharmonicity and the rest of the zone, so they can't show that a crystal is stable. Against 15 or more crystals' measurements, r²SCAN's and HSE06's highest frequency was typically 2 or 3% off, more if soft. Our DFT code gives the force constants, or VASP the forces on displaced atoms, from which our own scripts take them. The scripts impose the crystal's symmetry and the acoustic sum rule, and find the modes."}, "notes": ["VASP calculated the vibrations at Γ from displacements in OFR2, for the relaxed crystal."], "values": {"lowest_optical_vibration_at_Γ_in_cm⁻¹": 171, "highest_vibration_at_Γ_without_the_longitudinal_shift_in_cm⁻¹": 329}, "structure": {"cell": {"a": 3.658, "c": 5.976}, "sites": [["Zr", "1a", 0, 0, 0], ["S", "2d", "1/3", "2/3", 0.2423]], "relaxed_in": "OFR2", "starting_structure": "a calculated one from the Materials Project"}, "notes_on_the_results": {"notes": ["Optical vibrations at Γ in cm⁻¹, each with the element that has the largest share of its kinetic energy: 171 (×2, 59% S), 254 (×2, 100% S), 317 (100% S), 329 (59% S). In a polar crystal these are the transverse frequencies.", "Each element's frequency in cm⁻¹, if one of its atoms moved in every primitive cell, all in step, with the other atoms held, as a root mean square over sites and directions: Zr 152 and S 234. That leaves out the forces between an atom and its own copies, the nearest 3.7 Å away, so an atom that moved alone could be far faster. The root mean square of all the frequencies at Γ, with the three acoustic ones as zero, is 210 cm⁻¹."]}, "run_times": {"this_calculation": ["VASP, OFR2 forces in one displaced cell for Γ phonons, 4 runs (3 atoms, 243 k-points): 5.7 to 8.2 min each on 16 vCPUs (AMD EPYC), summing to 28 min."]}}